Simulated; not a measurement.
{"formula": "LaRhSi", "space_group": "Pnma", "property": "plasma frequency and Fermi velocity", "method": {"name": "r²SCAN", "program": "The DFT code and BoltzTraP2 26.3.1", "known_error": "In our tests on 28 metals, its plasma frequencies missed the measured ones by 13% in the median and were mostly too high, most of all in the magnets Fe and FeSn, at 1.7 and 2.6 times the measured."}, "notes": ["BoltzTraP2 interpolated the bands from 7462 irreducible k-points. The sums over the Fermi surface are at 300 K, without spin–orbit coupling. The plasma frequency is Drude's, unscreened. All electrons are taken to have one mean free path λ, which isn't calculated. Correlations that make electrons heavier are left out."], "caution": "Some of these results are doubtful; see the notes after them.", "values": {"plasma_frequency_eV": 1.45, "rms_fermi_velocity_1e5_m_per_s": 2.67, "resistivity_times_mean_free_path_1e-16_ohm_m2": 67.1, "lowest_plasma_frequency_eV": 1.41, "highest_plasma_frequency_eV": 1.5, "resistivity_times_mean_free_path_along_best_axis_1e-16_ohm_m2": 61.7, "resistivity_times_mean_free_path_along_worst_axis_1e-16_ohm_m2": 77.8}, "structure": {"cell": {"a": 7.489, "b": 4.528, "c": 6.91}, "sites": [["La", "4c", 0.0193, 0.25, 0.1644], ["Rh", "4c", 0.3646, 0.25, 0.9214], ["Si", "4c", 0.186, 0.25, 0.6122]], "relaxed_in": "r²SCAN", "starting_structure": "a calculated one from the Open Quantum Materials Database"}, "ground_state": {"method": "r²SCAN", "program": "dft", "energy_above_hull_meV_per_atom": 77, "magnetic_order": "none"}, "notes_on_the_results": {"notes": ["The plasma frequency is 1.50 eV along c, 1.44 along b and 1.41 along a, with a root mean square of 1.45. On their own k-mesh, these sums have 0.22 states per eV and atom at the Fermi level.", "The resistivity times λ is 61.7 × 10⁻¹⁶ Ω m² along a, 64.0 along c and 77.8 along b, with a harmonic mean of 67.1.", "In this method it has few carriers, whose number rests on a slight overlap of the bands, so these figures are only rough.", "The remaining notes are on the crystal's structure and ground state.", "The crystal lies 77 meV per atom above another structure of this formula, one from the Materials Project in space group P2_13."]}, "run_times": {"this_property": ["r²SCAN single point with band energies, 18 runs (12 atoms, 180 k-points): from 8 s (bands at 168 k-points) to 77 s (bands at 1,243 k-points) on 16 vCPUs, summing to 11 min.", "BoltzTraP2, band interpolation and Boltzmann transport, 5 runs (12 atoms, 8 bands): from 2 s (69 irreducible k-points) to 39 s (2,700 irreducible k-points) on 4 vCPUs (AMD EPYC), summing to 51 s.", "BoltzTraP2, band interpolation and Boltzmann transport (12 atoms, 8 bands, 7,462 irreducible k-points): 2.4 min on 32 vCPUs (AMD EPYC).", "Together these used 4.1 vCPU-hours."]}}